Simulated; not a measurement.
{"fragment": "MoCl4", "formula": "MoCl4", "face": "Mo(111)", "about": "Part of a network of reactions for the thermal atomic layer deposition of Mo on itself. The slab was cut from the crystal at rev-vdW-DF2's lattice (a = 3.149 Å), and is 9.7 Å thick, with its lowest 50% of atoms held. In rev-vdW-DF2 its surface energy is 8% above that of the lowest face that was tried, (110). In rev-vdW-DF2's tests of this slab with Cl, CO and an adatom, a finer k-mesh than the energies' moved an energy of adsorption by up to 0.03 eV (1.5%), a wider cell (where the site was the same) by 0.010 eV (0.6%), and more held layers by 0.06 eV (3.7%), where the percentages are of those energies' mean size.", "method": "Plane-wave PAW DFT. rev-vdW-DF2 made the structures and vibrations, from starts that learned potentials proposed, and r²SCAN+rVV10, optB88-vdW and RPBE are single points on those structures. optB88-vdW is close kin to rev-vdW-DF2, so their agreement shows little, and RPBE has no dispersion, so it binds large fragments too weakly. A star marks what is adsorbed. Each fragment is alone in its cell on a clean face, where a film that grows is crowded and rough. Energies are electronic, with no zero-point energy unless they say so. The slab is Mo84, with its lowest 42 atoms held, in a cell of 1.20 nm² by 25 Å, with a dipole correction. Its k-mesh is 2×2 shifted for structures and 3×3 shifted for energies, which are extrapolated from a Gaussian smearing of 0.2 eV. Each energy had a search for lower electronic states. rev-vdW-DF2's also tested for a magnet, and the other methods have spin only where it found one. Free molecules and solids were relaxed in rev-vdW-DF2 too, in cells and meshes of their own, and each method has one cutoff for them and the slab. Atoms count as bonded within 1.22 times the sum of their covalent radii plus 0.1 Å, and hollows of different stacking aren't told apart. Wavenumbers are with the slab held still, so by the reduced mass the stretch of a bond to one of its atoms is too low, by up to about half where that atom is much the lighter.", "search": "The learned potential PET-MAD relaxed 112 starts, which were made by bringing the free molecule down onto the face, and as that could put its centre on the slab, 72 more that were docked. It then tried 96 changes to the lowest. Another learned potential relaxed 144 more starts. DFT relaxed 2 of the proposed structures.", "known_errors": ["Against 9 binding energies of H, O and small molecules on Ru, Rh and Ir, derived from measurements, the mean absolute error was 0.33 eV (29% of the mean size) in rev-vdW-DF2, 0.49 (43%) in r²SCAN+rVV10, 0.33 (29%) in optB88-vdW and 0.29 (25%) in RPBE. In rev-vdW-DF2, all of them were too strong. RPBE's error is mostly that of NH₃ and two alkanes, which it binds too weakly or not at all. In rev-vdW-DF2, 7 differences between them of over 0.2 eV (0.61 on average) were 25% off, and 100% had the right sign. So rev-vdW-DF2 missed our pass mark (0.2 eV and 25%, with differences under 50% off and 85% right in sign). Trends between faces are barely tested. No measured case had a halogen, a precursor or a large ligand, or was on Mo or a compound.", "In all 26 whole reactions that were checked against tabulated enthalpies (of metal halides, carbonyls and RuO₄), all four methods put the way from the gaseous precursor to the film too far uphill, by a mean 1.6 to 1.9 eV a molecule (47% to 57% of the mean size). Their spread doesn't show this error, and how it's shared among the steps is unknown.", "A random 75 early fragments were searched again, about three times as hard and from another seed. In rev-vdW-DF2 that found a state over 0.1 eV lower (3% of a mean formation energy) in 6 of them, by at most 0.8 eV. The larger ones among them had had about 50 to 65 starts on PET-MAD, where later ones have 112."], "first_starts_that_became_something_else_on_PET-MAD": {"MoCl2* + 2 Cl*": 49, "MoCl3* + Cl*": 33, "MoCl* + 3 Cl*": 20}, "adsorption_energy_eV": {"reaction": "MoCl4(g) → MoCl4*", "unpaired_electrons_in_the_gas": 2, "rev-vdW-DF2": -5.66, "r²SCAN+rVV10": -5.83, "optB88-vdW": -5.66, "RPBE": -3.8, "range": "2.03 eV, 39% of their mean size (0.17 eV without RPBE)", "signs": "agree"}, "formation_energy_eV": {"reaction": "Mo(solid) + 4 HCl(g) → MoCl4* + 2 H2(g)", "rev-vdW-DF2": -6.13, "r²SCAN+rVV10": -6.66, "optB88-vdW": -6.46, "RPBE": -4.49, "range": "2.17 eV, 37% of their mean size (0.53 eV without RPBE)", "signs": "agree"}, "desorption": {"about": "Whole, by detailed balance with an ideal gas, assuming that every collision sticks with no barrier, on 15 sites a nm². It may react sooner. The adsorbate's atoms vibrate harmonically on a rigid slab, with imaginary modes and those under 50 cm⁻¹ raised to that, which understates the entropy of what is loosely bound.", "°C": [200, 300, 400], "rev-vdW-DF2_zero_point_change_on_adsorbing_eV": 0.02, "free_energy_of_adsorption_at_10_Pa_eV": {"rev-vdW-DF2": [-4.23, -3.95, -3.67], "r²SCAN+rVV10": [-4.4, -4.12, -3.83], "optB88-vdW": [-4.23, -3.95, -3.66], "RPBE": [-2.37, -2.09, -1.8]}, "log10_rate_constant_per_s": {"rev-vdW-DF2": [-41.4, -31.0, -23.8], "r²SCAN+rVV10": [-43.1, -32.5, -25.1], "optB88-vdW": [-41.3, -31.0, -23.8], "RPBE": [-21.5, -14.7, -9.9], "range": [21.6, 17.8, 15.2], "range_without_RPBE": [1.8, 1.5, 1.3]}}, "in_rev-vdW-DF2": {"bonded": "Mo to 4 Mo; Cl to 1 Mo (×3); Cl to 3 Mo", "bonds_to_the_slab_Å": {"Mo1–Mo(s)": [2.42, 2.7, 3.12, 3.44], "Cl2–Mo(s)": [2.42], "Cl3–Mo(s)": [2.65, 2.79, 2.84], "Cl4–Mo(s)": [2.48], "Cl5–Mo(s)": [2.46]}, "own_bonds_Å": {"Mo1–Cl2": 2.44, "Mo1–Cl3": 2.65, "Mo1–Cl4": 2.44, "Mo1–Cl5": 2.44}, "bader_charge_e": -1.48, "bader_charges_e": {"Mo1": 0.87, "Cl2": -0.58, "Cl3": -0.62, "Cl4": -0.58, "Cl5": -0.57}, "work_function_eV": {"clean": 4.27, "with_it": 4.63}, "d_band_centre_of_the_bonded_atoms_when_clean_eV": -0.13, "largest_move_of_a_slab_atom_Å": 0.17, "wavenumbers_cm-1": "38 58 60 112 118 120 129 174 185 192 214 217 258 268 299", "structure_Å": "Mo1 0.00 0.00 1.67; Cl2 0.37 -2.26 2.52; Cl3 2.64 0.29 1.71; Cl4 -0.03 2.38 2.21; Cl5 -2.31 -0.05 2.46; Mo(s) -0.52 -0.18 -0.69; Mo(s) 1.21 1.86 0.13; Mo(s) -3.07 0.31 0.15; Mo(s) 0.35 -2.70 0.13; Mo(s) 3.68 1.29 -0.68; Mo(s) 4.44 -1.15 0.05"}, "doubts": ["Some of these results are doubtful; see the notes after them."], "notes_on_the_results": {"doubts": ["In DFT 1 of its 2 starts didn't stay whole, and the lowest of those became MoCl2* + 2 Cl*, so this minimum may be a high and short-lived one, whose energy is no guide to how strongly the face binds it."]}, "run_times": ["a search for a fragment's poses with the learned potential PET-MAD (89 atoms): 819 s on 16 vCPUs (Intel Xeon).", "relaxations with a learned potential, and not DFT (89 atoms): 45 s on one shared H100.", "rev-vdW-DF2 relaxation of a slab, 3 runs (84 to 89 atoms): 71 to 743 s each on 16 vCPUs (AMD EPYC, Intel Xeon).", "rev-vdW-DF2 single point on a slab, with a search for lower electronic states, 3 runs (84 to 89 atoms): 55 to 1,120 s each on 16 vCPUs (AMD EPYC, Intel Xeon).", "r²SCAN+rVV10 single point on a slab, with a search for lower electronic states, 2 runs (84 to 89 atoms): 183 to 696 s each on 16 vCPUs (AMD EPYC, Intel Xeon).", "optB88-vdW single point on a slab, with a search for lower electronic states, 2 runs (84 to 89 atoms): 81 to 164 s each on 16 vCPUs (Intel Xeon).", "RPBE single point on a slab, with a search for lower electronic states, 2 runs (84 to 89 atoms): 127 to 168 s each on 16 vCPUs (Intel Xeon).", "rev-vdW-DF2 force constants of an adsorbate by finite differences in the DFT code (89 atoms): 1,166 s on 16 vCPUs (Intel Xeon)."]}